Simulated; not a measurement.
{"formula": "CsNa2Pu2Br7", "space_group": "I4/mmm", "property": "magnetic ground state among collinear orders", "method": {"name": "r²SCAN+rVV10", "program": "dft", "known_error": "On compounds of Ce, Yb and the actinides in our tests, it told rightly whether a magnet has a net moment or is an antiferromagnet in 29 of 41, and gave moments to 30 of 43 that have no magnetic order."}, "notes": ["The moments are spins alone, and a site's is that within a sphere whose radius is about 0.4 of its atom's shortest bond.", "The values with spin–orbit coupling rest on a further run, with no atom moved and the spins started along c. All the others leave it out. A small change in an actinide's spin doesn't show that the coupling matters little.", "The polarisation is averaged over about 0.1 eV.", "A partly filled 5f shell has several states in r²SCAN, and a calculation can end in one that is up to 0.1 eV per atom above the lowest, with another gap and another ranking of the magnetic orders. In our tests, r²SCAN's volumes for metals with moments on plutonium ran from 6% too small to 10% too large. In our tests, r²SCAN put plutonium's dihalides, Pu₂Cl₅ and Pu₂Br₅ 50 to 150 meV per atom below mixtures of the metal and the trihalide. That is doubtful, since a study of the phase diagram of Pu and PuCl₃ found no lower chloride (Los Alamos report LADC-5728).", "The moments on plutonium are the spins alone, without the orbital moment, which opposes the spin and is usually as large or larger. The real moments on plutonium, and their order, may be quite different, and in many such metals they vanish. With five 5f electrons plutonium's real moment is about 1 μB at most, and with six it is zero, so a larger spin here doesn't mean a larger real moment.", "Without a U, r²SCAN+rVV10 can turn an insulating oxide or halide with moments into a metal.", "r²SCAN+rVV10 can give a metal moments that are too large, or that the real one lacks, and can choose the wrong order."], "caution": "Some of these results are doubtful; see the notes after them.", "values": {"magnetic_order": "ferromagnetic", "kind_of_order_is_decided_in_this_method": false, "net_moment_μB_per_formula_unit": 12.0, "magnetisation_T": 0.34, "site_moments_μB": {"Pu": 5.48}, "spin_polarisation_at_fermi_level_percent": 100, "whole_band_gap_of_the_insulating_spin_eV": 5.0, "with_spin_orbit": {"sizes_of_spin_moments_μB": {"Pu": 5.29}, "net_spin_moment_μB_per_formula_unit": 11.72}, "without_it_on_the_same_k_points": {"sizes_of_spin_moments_μB": {"Pu": 5.48}, "net_spin_moment_μB_per_formula_unit": 12.0}, "list_of_orders_from_another_structure_or_filling": [{"order": "spins opposed in none of the Pu–Pu pairs at 5.84 Å, half at 5.92 Å and half at 7.18 Å", "energy_meV_per_magnetic_atom": -22}, {"order": "spins opposed in all of the Pu–Pu pairs at 5.84 Å, half at 5.92 Å and half at 7.18 Å", "energy_meV_per_magnetic_atom": -16.0}, {"order": "spins opposed in none of the Pu–Pu pairs at 5.84 Å, all at 5.92 Å and half at 7.18 Å", "energy_meV_per_magnetic_atom": -6.7}, {"order": "parallel spins", "energy_meV_per_magnetic_atom": 0}, {"order": "spins opposed in all of the Pu–Pu pairs at 5.84 Å, all at 5.92 Å and half at 7.18 Å", "energy_meV_per_magnetic_atom": 21}]}, "structure": {"cell": {"a": 5.923, "c": 23.374}, "sites": [["Cs", "2a", 0, 0, 0], ["Na", "4d", 0, 0.5, 0.25], ["Pu", "4e", 0, 0, 0.375], ["Br", "2b", 0, 0, 0.5], ["Br", "4e", 0, 0, 0.2469], ["Br", "8g", 0, 0.5, 0.1208]], "relaxed_in": "r²SCAN+rVV10", "starting_structure": "a calculated one from the Alexandria database"}, "ground_state": {"method": "r²SCAN+rVV10", "program": "dft", "energy_above_hull_meV_per_atom": 56}, "notes_on_the_results": {"notes": ["By their coarse meshes of k-points, the list's energies can be several meV off.", "The magnetic order is undecided, since an order that lay near or below parallel spins in rougher runs has no final run on this structure. The values are for the lowest that has one. The pairs that Br bridges at over 140° are Pu–Br–Pu at 5.84 Å (180°) and 5.92 Å (176°).", "This is the lowest state found from eight collinear starts. The list's distances and energies, per Pu, are from rougher runs with fewer k-points, on the structure to which parallel spins first relaxed. With the two compared states relaxed and with the full k-points, the best other state (spins opposed in all of the pairs at 5.84 Å, none at 5.92 Å and all at 7.18 Å) lies 7.3 meV per Pu higher. The list leaves out further states, from +1.5 up.", "Parallel spins gain 36 meV per Pu by a distortion that changes the crystal's symmetry, to which an opposed order led. Much of that gain may come from another filling of the f orbitals, and not from the atoms' moves.", "A distortion to a lower symmetry strains the crystal by up to 0.3% and shifts atoms by up to 0.02 Å, which is averaged out in the structure that is given.", "Another order, which lay 16.0 meV per Pu below parallel spins in the rougher runs, has no final run on this state's structure. So their lead may be smaller.", "The list is from before parallel spins gained 36 meV per Pu, so its differences hold much of that gain, and aren't couplings of the spins.", "It is a half-metal, with its gap in the minority spin. DFT can miss strong correlation in the 5f bands of plutonium, so the real states at the Fermi level may be quite different.", "Spin–orbit coupling takes the ground state's density of states at the Fermi level from 0.04 to 0.32 per eV per atom."]}}